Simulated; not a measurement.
{"formula": "Sc3RuZn8", "space_group": "P3m1", "property": "electric field gradients and quadrupole couplings", "method": {"name": "r²SCAN", "program": "dft", "known_error": "In our tests on 74 crystals, 83 quadrupole couplings of various elements lay typically 10% from the measured ones, and within 25% four times in five, though small ones can be far off."}, "notes": ["The gradients are for atoms at rest. Vzz is the tensor's principal value of largest size. A coupling is the size of eQVzz/h, for the isotope's tabulated quadrupole moment Q (Stone, IAEA, INDC(NDS)-0833, 2021). A site's number counts its element's sites in the structure's order.", "At Ru, Zn1, Zn2, Zn3 and Zn4, a coarser mesh of k-points may change the gradient by up to a quarter, or by 0.04 × 10²¹ V/m² where it is small."], "values": {"sites": {"Sc1": {"Vzz_1e21_V_per_m2": 0.19, "asymmetry": 0.0, "Vzz_axis": "along c (towards a neighbouring Sc)", "isotope": "45Sc", "quadrupole_coupling_size_MHz": 0.987, "highest_NQR_line_MHz": 0.211}, "Sc2": {"Vzz_1e21_V_per_m2": -1.27, "asymmetry": 0.0, "Vzz_axis": "along c (towards a neighbouring Sc)", "isotope": "45Sc", "quadrupole_coupling_size_MHz": 6.74, "highest_NQR_line_MHz": 1.44}, "Sc3": {"Vzz_1e21_V_per_m2": -2.34, "asymmetry": 0.0, "Vzz_axis": "along c (towards a neighbouring Ru)", "isotope": "45Sc", "quadrupole_coupling_size_MHz": 12.5, "highest_NQR_line_MHz": 2.67}, "Ru": {"Vzz_1e21_V_per_m2": 1.32, "asymmetry": 0.0, "isotope": "101Ru", "quadrupole_coupling_size_MHz": 14.7, "highest_NQR_line_MHz": 4.4}, "Zn1": {"Vzz_1e21_V_per_m2": 2.23, "asymmetry": 0.0, "isotope": "67Zn", "quadrupole_coupling_size_MHz": 6.58, "highest_NQR_line_MHz": 1.98}, "Zn2": {"Vzz_1e21_V_per_m2": 0.41, "asymmetry": 0.0, "isotope": "67Zn", "quadrupole_coupling_size_MHz": 1.22, "highest_NQR_line_MHz": 0.367}, "Zn3": {"Vzz_1e21_V_per_m2": -2.98, "asymmetry": 0.34, "isotope": "67Zn", "quadrupole_coupling_size_MHz": 8.79, "highest_NQR_line_MHz": 2.58}, "Zn4": {"Vzz_1e21_V_per_m2": 2.47, "asymmetry": 0.46, "isotope": "67Zn", "quadrupole_coupling_size_MHz": 7.27, "highest_NQR_line_MHz": 2.1}}}, "structure": {"cell": {"a": 5.072, "c": 8.351}, "sites": [["Sc", "1a", 0, 0, 0], ["Sc", "1a", 0, 0, 0.3771], ["Sc", "1b", "1/3", "2/3", 0.5464], ["Ru", "1b", "1/3", "2/3", 0.8657], ["Zn", "1c", "2/3", "1/3", 0.4523], ["Zn", "1c", "2/3", "1/3", 0.9465], ["Zn", "3d", 0.4957, 0.5043, 0.1925], ["Zn", "3d", 0.8366, 0.1634, 0.7067]], "relaxed_in": "r²SCAN", "starting_structure": "a calculated one from the Alexandria database"}, "ground_state": {"method": "r²SCAN", "program": "dft", "energy_above_hull_meV_per_atom": 29, "magnetic_order": "none"}, "notes_on_the_results": {"notes": ["At Sc1, a coarser mesh of k-points changes the gradient by 6%."]}, "run_times": {"this_property": ["r²SCAN single point with electric field gradients (12 atoms, 1,352 k-points): 25 s on 16 vCPUs (AMD EPYC).", "r²SCAN single point with electric field gradients (12 atoms, 576 k-points): 46 s on 4 vCPUs (AMD EPYC).", "Together these used 9.7 vCPU-minutes."]}}